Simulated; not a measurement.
{"formula": "K3Tl5Br8", "space_group": "R-3m", "property": "relaxed structure and formation energy", "method": {"name": "r²SCAN+rVV10", "program": "our DFT code"}, "notes": ["A learned potential took the relaxation's first steps, and DFT finished it. No distortion of lower symmetry was looked for, except any that an order of spins or orbitals brings, so the crystal may be unstable against one.", "The values with spin–orbit coupling rest on a further run, with no atom moved. All the others leave it out. In our tests on six compounds, our DFT code and VASP differed by 0.01 eV per atom on average in the coupling's effect on the formation energy.", "The hull is built from a list of measured and predicted phases of these elements, in the same method. Most of those were relaxed by a learned potential and then loosely by DFT, which in a few left the potential's cell as it was.", "Without spin–orbit coupling, which lowers free atoms of Tl, Pb, Bi and Po, the cohesive energy is too high.", "A label such as Tl1 counts that element's sites, in the structure's order.", "The formation energy is relative to bcc K, hcp Tl and solid Br₂.", "Our list of phases has no other structure of this formula, so none was compared.", "Without spin–orbit coupling, the gap in r²SCAN+rVV10 of a halide of Tl or Pb is typically about 10% too narrow.", "With spin–orbit coupling a gap in r²SCAN+rVV10 is usually too narrow, so it needn't be nearer the real one than the gap without."], "structure": {"cell": {"a": 9.285, "c": 22.937}, "sites": [["K", "9d", 0.5, 0, 0.5], ["Tl", "3a", 0, 0, 0], ["Tl", "3b", 0, 0, 0.5], ["Tl", "9e", 0.5, 0, 0], ["Br", "6c", 0, 0, 0.2478], ["Br", "18h", 0.165, 0.835, 0.085]], "relaxed_in": "r²SCAN+rVV10", "before_relaxation": {"source": "a calculated one from the Alexandria database", "space_group": "R-3m", "cell": {"a": 9.51, "c": 23.321}, "sites": [["K", "9d", 0.5, 0, 0.5], ["Tl", "3a", 0, 0, 0], ["Tl", "3b", 0, 0, 0.5], ["Tl", "9e", 0.5, 0, 0], ["Br", "6c", 0, 0, 0.2483], ["Br", "18h", 0.1654, 0.8346, 0.0846]]}}, "values": {"formation_energy_eV_per_atom": -1.316, "energy_above_hull_meV_per_atom": 23, "cohesive_energy_eV_per_atom": 2.97, "band_gap_eV": 2.81, "gap_is_direct": true, "least_direct_gap_eV": 2.81, "density_g_per_cm3": 5.17, "volume_Å3_per_atom": 35.68, "magnetic_order": "none", "formation_energy_with_spin_orbit_eV_per_atom": -1.262, "band_gap_with_spin_orbit_eV": 2.29, "least_direct_gap_with_spin_orbit_eV": 2.29, "dimensions_of_bonding": 3, "is_polar": false, "nearest_neighbours_Å": {"K–Br": 3.26, "Tl–Br": 3.29}, "neighbours": {"K": "6 Br at 3.26 Å [KBr₆ octahedron]", "Tl1": "6 Br at 3.29 Å [TlBr₆ octahedron]", "Tl2": "6 Br at 3.29 Å [TlBr₆ octahedron]", "Tl3": "6 Br (2 at 3.32 and 4 at 3.33 Å) [TlBr₆ octahedron]", "Br1": "3 K at 3.26 Å and 3 Tl at 3.32 Å", "Br2": "2 K at 3.26 Å and 4 Tl (2 at 3.29 and 2 at 3.33 Å)"}, "lowest_mixture_of_other_formulas": [{"formula": "TlBr", "space_group": "Pm-3m", "share_of_atoms": 0.625, "formation_energy_eV_per_atom": -0.954, "structure_is_from": "the Materials Project"}, {"formula": "KBr", "space_group": "Fm-3m", "share_of_atoms": 0.375, "formation_energy_eV_per_atom": -1.979, "structure_is_from": "the Materials Project"}], "energy_above_that_mixture_meV_per_atom": 23}, "notes_on_the_results": {"notes": ["Through their 6 Br, Tl1 and Tl2 each share edges with 6 Tl, and corners with 6 Tl (Tl–Br–Tl 178°). Through its 6 Br, Tl3 shares edges with 8 Tl. That count leaves out K.", "The relaxed crystal is itself among the listed phases, one from Alexandria.", "No moments survive from a start with parallel spins.", "The band gap is direct, at Γ."], "on_the_method": {"known_error": "On compounds with a large volume per atom in our tests, it missed measured formation enthalpies by 0.06 eV per atom and volumes by 1.7% on average. Its competing phases and elements may have used any of our builds. Put on one zero, their energies agreed within 0.13 meV per atom in nine of ten, but about one magnetic run in fifty ended in another state."}}, "run_times": {"relaxation_and_ground_state": ["The learned potential PET-MAD, first guess at the structure, which DFT may not use (16 atoms): 12 s on 4 vCPUs (AMD EPYC).", "Our DFT code, r²SCAN+rVV10 single point, 2 runs (16 atoms, 16 k-points): 7 s (spin-polarised) and 12 s on 4 vCPUs.", "Our DFT code, r²SCAN+rVV10 relaxation, 2 runs (16 atoms): 6 s (4×4×4 k-mesh, 2 steps) and 12 s (16 k-points, 6 steps) on 16 vCPUs.", "Our DFT code, r²SCAN+rVV10 single point with band energies (16 atoms, 16 k-points, bands at 30 k-points): 5 s on 16 vCPUs (AMD EPYC).", "Our DFT code, r²SCAN+rVV10 single point with band energies (16 atoms, 16 k-points, bands at 7 k-points): 15 s on 4 vCPUs (Intel Xeon).", "Our DFT code, r²SCAN+rVV10+SOC single point with band energies, 2 runs (16 atoms, 16 k-points): 10 s (bands at 7 k-points) and 12 s (with a search for the band edges over many further k-points) on 16 vCPUs (AMD EPYC).", "Together these used 15 vCPU-minutes."]}}